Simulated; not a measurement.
{"formula": "KSrP", "space_group": "Pnma", "property": "Bader charges", "method": {"name": "r²SCAN+rVV10, with Bader's analysis of the density", "program": "our DFT code", "known_error": "In our tests on over 100 crystals, our DFT code's and VASP's mean charges of an element differed by 0.01 e in the median, and by about 0.3 e at most, in perchlorates, where our DFT code's match a calculation with all the electrons."}, "notes": ["A Bader charge is not an oxidation state: in a salt it's usually smaller, and in an alloy it also counts how the atoms share the space.", "Our own script averages the atoms' charges, and gives any maximum of the density on a bond between two like atoms of a non-metal or metalloid to those atoms.", "The remaining notes are on the crystal's structure and ground state.", "The gap in r²SCAN+rVV10 is typically 20 to 30% too narrow, by our tests."], "caution": "The crystal's structure or ground state is in some doubt; see the notes after the results.", "values": {"mean_charges_e": {"K": 0.71, "Sr": 1.39, "P": -2.11}, "mean_basin_volumes_Å3": {"K": 23.3, "Sr": 23.8, "P": 53.4}}, "structure": {"cell": {"a": 10.328, "b": 5.214, "c": 7.466}, "sites": [["K", "4c", 0.0973, 0.25, 0.0407], ["Sr", "4c", 0.139, 0.25, 0.534], ["P", "4c", 0.3674, 0.25, 0.8031]], "relaxed_in": "r²SCAN+rVV10", "starting_structure": "a calculated one from the Alexandria database"}, "ground_state": {"method": "r²SCAN+rVV10", "program": "our DFT code", "energy_above_hull_meV_per_atom": 27, "magnetic_order": "none"}, "notes_on_the_results": {"notes": ["The remaining notes are on the crystal's structure and ground state.", "The crystal lies 27 meV per atom above another structure of this formula, one from OQMD in space group Pnma too but with its atoms arranged differently."]}, "run_times": {"this_property": ["Our DFT code, r²SCAN+rVV10 single point with Bader charges (12 atoms, 96 k-points): 13 s on 4 vCPUs (AMD EPYC)."]}}